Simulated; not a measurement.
{"formula": "Nb3Si2", "space_group": "P4/mbm", "property": "dilute substitutional solute", "of": {"solute": "As"}, "method": {"name": "r²SCAN supercell, relaxed in a fixed cell and corrected for its strain", "program": "dft", "known_error": "In pure non-magnetic metals, plain r²SCAN missed 22 measured heats of solution by 0.13 eV on average and up to 0.5, 32 changes of volume by 0.6 Å³ and up to 3.8, with transition metals' the worst, and 18 bindings with a vacancy by 0.07 eV and up to 0.2, and all three heats at saturation were 0.3 to 0.7 eV too high; no compound was checked."}, "notes": ["One atom of As took the place of one of Si or Nb in a supercell of 60 atoms that repeats every 9.5 Å, and the atoms were relaxed in the fixed cell. Each of three unlike sites was calculated.", "An element's sites are numbered in the order in which the structure lists them."], "values": {"replaces": "Si", "heat_of_solution_from_its_element_eV": 0.34, "chemical_potential_of_the_replaced_atom_for_that_heat_from_its_element_eV": -0.3, "heat_of_solution_at_saturation_eV": 0.97, "change_of_volume_Å3_per_solute_atom": 2.1}, "structure": {"cell": {"a": 6.732, "c": 3.502}, "sites": [["Nb", "2a", 0, 0, 0], ["Nb", "4h", 0.1718, 0.6718, 0.5], ["Si", "4g", 0.3729, 0.8729, 0]], "relaxed_in": "r²SCAN", "starting_structure": "a calculated one from the Materials Project"}, "ground_state": {"method": "r²SCAN", "program": "dft", "energy_above_hull_meV_per_atom": 16, "magnetic_order": "none"}, "notes_on_the_results": {"notes": ["Its heat of solution on Si is 0.34 eV, counted from black As (space group Cmce, not its usual form). That is for the growth of the host that favours the solute most, with a chemical potential, counted from the element at 0 K, of −0.30 eV for Si, in equilibrium with solid NbSi₂ from the Materials Project and solid Nb₅Si₃ from the Materials Project. The heat would be 1.60 eV on Nb1 and 2.29 eV on Nb2, in the growth that favours each. At saturation the heat on Si is 0.97 eV, with chemical potentials, counted from the elements at 0 K, of −0.63 eV for As and −0.30 eV for Si, in equilibrium with solid NbSi₂ from the Materials Project and solid NbSiAs from the Materials Project. The higher the heat at saturation, the less dissolves.", "With the As on Si, relaxing moves the nearest atoms: 1 Si by 0.07 Å outwards; 8 Nb by 0.02 Å outwards on average. The As ends 0.03 Å off the site, and as nearest neighbours has 1 Si at 2.52 Å and 8 Nb at 2.61 to 2.72 Å. By the cell's stress and the host's bulk modulus, each atom of As would swell the crystal by 2.1 Å³, or 13% of a mean atom's volume. This state has no moments, and no run started with one on the solute.", "On Nb1 the As would change the volume by +4.2 Å³, ends 1.10 Å off the site, and has 5 Nb at 2.56 to 2.62 Å and 4 Si at 2.87 Å. On Nb2 it would change the volume by +4.7 Å³, ends 0.74 Å off the site, and has 4 Si at 2.52 to 2.64 Å and 3 Nb at 2.56 to 2.97 Å.", "No site between the atoms was calculated. Each cell was relaxed again after the As had been pushed 0.3 Å off its place, so that no symmetry could hold it. That lowered the cell's energy by 0.25 eV for the lone As on Nb1 and 0.21 eV for the lone As on Nb2, and the results above are for those forms. A lower form may still have been missed. Zero-point motion and the entropy of vibrations are left out."]}, "run_times": {"this_property": ["Choice of a supercell: 3 s on 16 vCPUs (AMD EPYC).", "r²SCAN single point (10 atoms, 900 k-points): 17 s on 4 vCPUs (AMD EPYC).", "r²SCAN single point, 2 runs (10 atoms, 900 k-points): 18 to 19 s each on 4 vCPUs (AMD EPYC).", "r²SCAN single point, 10 runs (60 atoms): from 26 s (3×3×3 k-mesh, spin-polarised) to 2.8 min (150 k-points) on 16 vCPUs (AMD EPYC), summing to 13 min.", "r²SCAN relaxation in a fixed cell, 11 runs (60 atoms, 3×3×3 k-mesh): from 11 s (5 steps) to 2.1 min (9 steps) on 16 vCPUs (AMD EPYC), summing to 9.6 min.", "Together these used 6.1 vCPU-hours.", "Its runs, timed or not, include those on the perfect crystal, but not any shared ones behind its elements' energies and its competing phases."]}}